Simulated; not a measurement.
{"material": "Pm-3m YPd₃(100) on Fm-3m Rh(100)", "family": "joints between two conductors", "design": {"substrate": "Rh", "film": "YPd3", "fit": 1}, "method": "One abrupt interface between two stoichiometric slabs in vacuum, at 0 K, with the film strained to the substrate. Indices are on the axes of each space group's standard setting. Each crystal was relaxed beforehand in r²SCAN+rVV10 in VASP. The learned potential PET-MAD ranked its faces and endings, and with D3 chose the arrangement, and but for magnetic metals and some other magnets set the film's thinning and inner displacements and each slab's far face, which DFT holds as they are. r²SCAN+rVV10 in our DFT code (PAW, 480 eV, dipole correction) relaxed up to 6 Å on each side of the interface, and the same atoms of each slab alone, for up to three pairs of endings. The values are those of the pair with the highest work of separation less the cost of its two cuts, which is the potential's less what the bare slabs gain in DFT.", "check_against_measurements": {"summary": "The works were compared with published values for 30 pairs. The 6 pairs of solid elements, whose values rest on estimated surface energies, were 0.27 J/m² off (root mean square), but the 24 of a metal on a carbide, nitride or boride, mostly measured as liquid drops and then raised by 28% (the median by which the solid metals' calculated surface energies exceed their liquids' measured surface tensions), were 1.3 J/m² too high on average, and their differences hardly beat predicting none (1.15 against 1.26 J/m²). The work functions of 41 faces, nearly all of elements, were 0.31 eV off, and 0.11 eV too low on average. Works between other compounds, and the distance, are unchecked. About a fifth of the library was added after this comparison: most of its magnets, ordered alloys and semimetals, every crystal of over 24 atoms, and those with Pr, Nd or a noble gas.", "properties": {"work of separation": {"bar": "missed, with an error in a change of 1.18 J/m², against a bar of 0.45 and 1.44 for predicting no change", "least_change_taken_as_resolved": "1.45 J/m²"}, "contact potential": {"bar": "missed, with an error in a change of 0.41 eV, against a bar of 0.30 and 0.82 for predicting no change", "least_change_taken_as_resolved": "0.45 eV"}}}, "warnings": ["Nothing tests how far the two crystals would react in time, or whether this interface could be grown. Other faces, endings or oxygen contents can give very different values."], "substrate": {"formula": "Rh", "space_group": "Fm-3m", "lattice_lengths_A": [3.795, 3.795, 3.795], "face": "(100)", "cells_in_the_ending": 1, "outer_planes_before_relaxing": "Rh, Rh at 1.9 Å", "bare_work_function_eV": 5.18}, "film": {"formula": "YPd3", "space_group": "Pm-3m", "lattice_lengths_A": [4.083, 4.083, 4.083], "face": "(100)", "cells_in_the_ending": 1, "outer_planes_before_relaxing": "YPd, Pd₂ at 2.0 Å", "on_the_relaxed_bare_face": "each element's outermost atom lies at a depth of 0.0 Å for Y and 0.2 Å for Pd", "note": "The lattice lengths are the unstrained crystal's, and the bare levels the strained film's.", "bare_work_function_eV": 3.76}, "fit": "4 cells of YPd₃(100) on 9 of Rh(100), with [001] along [011], in 64.8 Å² and 111 atoms; the film is strained by −1.4% and −1.4% in the plane and +1.5% along its normal", "values": {"work_of_separation_J_per_m2": 3.81, "shortest_distance_across_A": 2.59, "contact_potential_eV": -1.41}, "standard_errors": {}, "definitions": {"work_of_separation_J_per_m2": "The energy to part the interface into two relaxed slabs, with the film still strained.", "shortest_distance_across_A": "The shortest distance between an atom of the substrate and one of the film.", "contact_potential_eV": "The film's work function less the substrate's, on the bare faces that join."}, "search": ["the learned potential PET-MAD, with D3's dispersion, relaxed 32 placings of 2 pairs of endings, and has a work of separation of 4.04 J/m² for this one", "YPd₃ ends, before relaxing and in one cell of its face, in YPd, Pd₂ at 2.0 Å"], "other_endings": ["in the same DFT with YPd₃ ending in Pd₂, YPd at 2.0 Å, which ranks 0.30 J/m² behind: contact potential −0.30 eV and work of separation 3.52 J/m², with a bare work function of 4.88 eV for YPd₃ and Pd–Rh nearest across (its joined cell's furthest atom, of Pd, moved 0.41 Å)"], "bonding": "shortest distance across 2.59 Å (Pd–Rh, the film's atom first); contacts within 1.17 times their covalent radii and 0.7 Å of both atoms' shortest: Pd–Rh 13.9 per nm² at 2.59–2.91 Å, Y–Rh 18.5 per nm² at 2.66–3.13 Å", "structure": {"cell_A": [[8.049, 0.0, 0.0], [0.0, 8.049, 0.0], [0.0, 0.0, 38.4]], "symbols": "Rh Rh Rh Rh Rh Rh Rh Rh Rh Rh Rh Rh Rh Rh Rh Rh Rh Rh Rh Rh Rh Rh Rh Rh Rh Rh Rh Rh Rh Rh Rh Rh Rh Rh Rh Rh Rh Rh Rh Rh Rh Rh Rh Rh Rh Rh Rh Rh Rh Rh Rh Rh Rh Rh Rh Rh Rh Rh Rh Rh Rh Rh Rh Pd Pd Y Pd Pd Pd Y Pd Pd Pd Y Pd Pd Pd Y Pd Pd Pd Y Pd Pd Pd Y Pd Pd Pd Y Pd Pd Pd Y Pd Pd Pd Y Pd Pd Pd Y Pd Pd Pd Y Pd Pd Pd Y Pd", "substrate_atoms": 63, "positions_from_the_learned_potential_A": [[2.69, 2.68, 7.28], [1.34, 1.34, 9.09], [0.0, 8.05, 10.98], [1.34, 1.34, 12.87], [8.03, 0.02, 14.76], [1.34, 1.36, 16.64], [0.04, 8.01, 18.4], [2.69, 5.36, 7.28], [1.34, 4.02, 9.09], [0.0, 2.68, 10.98], [1.34, 4.02, 12.87], [8.04, 2.68, 14.77], [1.34, 4.01, 16.64], [0.03, 2.68, 18.55], [2.69, 8.05, 7.28], [1.34, 6.71, 9.09], [0.0, 5.37, 10.98], [1.34, 6.71, 12.87], [8.03, 5.35, 14.76], [1.34, 6.71, 16.53], [0.04, 5.41, 18.41], [5.37, 2.68, 7.28], [4.03, 1.34, 9.09], [2.68, 8.05, 10.98], [4.02, 1.34, 12.87], [2.7, 0.02, 14.76], [4.04, 1.36, 16.73], [2.64, 8.01, 18.41], [5.37, 5.36, 7.28], [4.03, 4.02, 9.09], [2.68, 2.68, 10.98], [4.02, 4.02, 12.87], [2.69, 2.68, 14.77], [4.04, 4.01, 16.73], [2.65, 2.68, 18.55], [5.37, 8.05, 7.28], [4.03, 6.71, 9.09], [2.68, 5.37, 10.98], [4.02, 6.71, 12.87], [2.7, 5.35, 14.76], [4.04, 6.71, 16.64], [2.64, 5.41, 18.41], [0.01, 2.68, 7.28], [6.71, 1.34, 9.09], [5.37, 8.05, 10.98], [6.71, 1.34, 12.87], [5.36, 0.01, 14.77], [6.69, 1.36, 16.73], [5.37, 8.02, 18.56], [0.01, 5.36, 7.28], [6.71, 4.02, 9.09], [5.37, 2.68, 10.98], [6.71, 4.02, 12.87], [5.36, 2.68, 14.76], [6.69, 4.01, 16.73], [5.36, 2.68, 18.61], [0.01, 8.05, 7.28], [6.71, 6.71, 9.09], [5.37, 5.37, 10.98], [6.71, 6.71, 12.87], [5.37, 5.35, 14.77], [6.69, 6.71, 16.64], [5.36, 5.39, 18.55], [1.34, 4.68, 31.12], [7.38, 2.67, 31.12], [7.38, 4.68, 29.14], [1.34, 2.67, 29.11], [1.34, 4.68, 27.05], [7.38, 2.67, 27.05], [7.39, 4.69, 25.0], [1.34, 2.67, 25.01], [1.34, 4.71, 22.88], [7.43, 2.67, 22.99], [7.31, 4.62, 20.84], [1.34, 2.67, 20.95], [5.37, 4.68, 31.12], [3.35, 2.67, 31.12], [3.36, 4.68, 29.14], [5.37, 2.67, 29.11], [5.37, 4.68, 27.05], [3.36, 2.67, 27.05], [3.34, 4.69, 25.0], [5.37, 2.67, 25.0], [5.37, 4.73, 22.99], [3.3, 2.67, 22.99], [3.42, 4.62, 20.84], [5.37, 2.66, 21.2], [1.34, 0.66, 31.12], [7.38, 6.69, 31.12], [7.38, 0.65, 29.14], [1.34, 6.69, 29.11], [1.34, 0.65, 27.05], [7.38, 6.69, 27.05], [7.39, 0.64, 25.0], [1.34, 6.69, 24.97], [1.34, 0.62, 22.89], [7.42, 6.69, 22.89], [7.32, 0.71, 20.85], [1.34, 6.7, 20.65], [5.37, 0.66, 31.12], [3.35, 6.69, 31.12], [3.36, 0.65, 29.14], [5.37, 6.69, 29.11], [5.37, 0.65, 27.05], [3.36, 6.69, 27.05], [3.35, 0.64, 25.01], [5.37, 6.69, 25.01], [5.37, 0.6, 22.99], [3.32, 6.69, 22.89], [3.41, 0.72, 20.84], [5.36, 6.7, 20.95]], "relaxed_positions_A": [[2.69, 2.68, 7.28], [1.34, 1.34, 9.09], [0.0, 8.05, 10.98], [1.34, 1.34, 12.87], [8.04, 0.01, 14.78], [1.34, 1.36, 16.68], [0.03, 8.02, 18.46], [2.69, 5.36, 7.28], [1.34, 4.02, 9.09], [0.0, 2.68, 10.98], [1.34, 4.02, 12.87], [8.04, 2.68, 14.79], [1.34, 4.01, 16.68], [-0.0, 2.68, 18.59], [2.69, 8.05, 7.28], [1.34, 6.71, 9.09], [0.0, 5.37, 10.98], [1.34, 6.71, 12.87], [8.04, 5.35, 14.78], [1.34, 6.71, 16.59], [0.03, 5.39, 18.46], [5.37, 2.68, 7.28], [4.03, 1.34, 9.09], [2.68, 8.05, 10.98], [4.02, 1.34, 12.87], [2.69, 0.01, 14.78], [4.03, 1.35, 16.73], [2.66, 8.02, 18.46], [5.37, 5.36, 7.28], [4.03, 4.02, 9.09], [2.68, 2.68, 10.98], [4.02, 4.02, 12.87], [2.69, 2.68, 14.79], [4.03, 4.02, 16.73], [2.68, 2.68, 18.59], [5.37, 8.05, 7.28], [4.03, 6.71, 9.09], [2.68, 5.37, 10.98], [4.02, 6.71, 12.87], [2.7, 5.35, 14.78], [4.04, 6.71, 16.68], [2.66, 5.39, 18.46], [0.01, 2.68, 7.28], [6.71, 1.34, 9.09], [5.37, 8.05, 10.98], [6.71, 1.34, 12.87], [5.37, 0.01, 14.79], [6.7, 1.35, 16.73], [5.37, 8.05, 18.6], [0.01, 5.36, 7.28], [6.71, 4.02, 9.09], [5.37, 2.68, 10.98], [6.71, 4.02, 12.87], [5.37, 2.68, 14.79], [6.7, 4.02, 16.73], [5.37, 2.68, 18.6], [0.01, 8.05, 7.28], [6.71, 6.71, 9.09], [5.37, 5.37, 10.98], [6.71, 6.71, 12.87], [5.37, 5.36, 14.79], [6.69, 6.71, 16.68], [5.37, 5.37, 18.59], [1.34, 4.68, 31.16], [7.38, 2.67, 31.16], [7.38, 4.68, 29.18], [1.34, 2.67, 29.15], [1.34, 4.68, 27.09], [7.38, 2.67, 27.09], [7.39, 4.69, 25.04], [1.34, 2.67, 25.06], [1.34, 4.72, 22.93], [7.42, 2.67, 23.02], [7.33, 4.64, 20.9], [1.34, 2.67, 20.97], [5.37, 4.68, 31.16], [3.35, 2.67, 31.16], [3.36, 4.68, 29.18], [5.37, 2.67, 29.15], [5.37, 4.68, 27.09], [3.36, 2.67, 27.09], [3.34, 4.69, 25.04], [5.37, 2.67, 25.05], [5.37, 4.73, 23.02], [3.31, 2.67, 23.02], [3.4, 4.64, 20.9], [5.37, 2.67, 21.2], [1.34, 0.66, 31.16], [7.38, 6.7, 31.16], [7.38, 0.66, 29.18], [1.34, 6.7, 29.15], [1.34, 0.66, 27.09], [7.38, 6.69, 27.09], [7.39, 0.65, 25.04], [1.34, 6.69, 25.04], [1.34, 0.62, 22.94], [7.41, 6.69, 22.93], [7.34, 0.7, 20.91], [1.34, 6.7, 20.69], [5.37, 0.66, 31.16], [3.35, 6.7, 31.16], [3.36, 0.66, 29.18], [5.37, 6.7, 29.15], [5.37, 0.66, 27.09], [3.36, 6.69, 27.09], [3.34, 0.65, 25.04], [5.37, 6.69, 25.06], [5.37, 0.61, 23.02], [3.32, 6.69, 22.93], [3.4, 0.7, 20.91], [5.37, 6.7, 20.97]], "largest_force_eV_per_A": 0.014}, "run_times": ["structure search with the learned potential PET-MAD and D3 (111 atoms): 143 s on 16 vCPUs (AMD EPYC).", "r²SCAN+rVV10 relaxation of a slab in our DFT code, 5 runs (48 to 111 atoms): 32 to 329 s each on 16 vCPUs (AMD EPYC).", "r²SCAN+rVV10 single point of a slab in our DFT code, 5 runs (48 to 111 atoms): 28 to 269 s each on 16 vCPUs (AMD EPYC)."]}